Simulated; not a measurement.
{"formula": "RhPdGa2", "space_group": "C2/m", "property": "Bader charges", "method": {"name": "r²SCAN, with Bader's analysis of the density", "program": "our DFT code", "known_error": "In our tests on over 100 crystals, our DFT code's and VASP's mean charges of an element differed by 0.01 e in the median, and by about 0.3 e at most, in perchlorates, where our DFT code's match a calculation with all the electrons."}, "notes": ["Sites are numbered by element in the order of the structure's list, and are given only where an element's atoms differ by 0.05 e or more.", "A Bader charge is not an oxidation state: in a salt it's usually smaller, and in an alloy it also counts how the atoms share the space.", "Our own script averages the atoms' charges, and gives any maximum of the density on a bond between two like atoms of a non-metal or metalloid to those atoms.", "Electrons between the atoms, as in an electride, count as an atom's unless the density has a maximum there."], "structure": {"cell": {"a": 17.683, "b": 2.991, "c": 4.295, "beta": 96.74}, "sites": [["Rh", "4i", 0.0618, 0, 0.2903], ["Pd", "4i", 0.1824, 0, 0.8518], ["Ga", "4i", 0.3156, 0, 0.647], ["Ga", "4i", 0.4405, 0, 0.212]], "relaxed_in": "r²SCAN", "starting_structure": "a calculated one from the Alexandria database"}, "values": {"mean_charges_e": {"Rh": -0.67, "Pd": -0.53, "Ga": 0.6}, "charges_of_unlike_sites_e": {"Ga1": 0.55, "Ga2": 0.65}, "mean_basin_volumes_Å3": {"Rh": 16.6, "Pd": 16.6, "Ga": 11.6}}, "ground_state": {"method": "r²SCAN", "program": "our DFT code", "energy_above_hull_meV_per_atom": 45, "magnetic_order": "none"}, "run_times": {"this_property": ["Our DFT code, r²SCAN single point with Bader charges (8 atoms, 960 k-points): 16 s on 16 vCPUs (AMD EPYC)."]}}